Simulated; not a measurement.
{"formula": "SrFe4Al8", "space_group": "I4/mmm", "property": "magnetic ground state among collinear orders", "method": {"name": "r²SCAN", "program": "dft", "known_error": "On metals of V to Ni other than oxides and halides in our tests, it told rightly whether a magnet has a net moment or is an antiferromagnet in 82 of 96, made strong magnets' net moments 14% too large on average, and gave moments to 13 of 22 that have no magnetic order. Its competing phases and elements may have used any of our builds. Put on one zero, their energies agreed within 0.13 meV per atom in nine of ten, but about one magnetic run in fifty ended in another state."}, "notes": ["The moments are spins alone, and a site's is that within a sphere whose radius is about 0.4 of its atom's shortest bond.", "A label such as Al1 counts that element's sites, in the structure's order.", "Moments that are too large can reverse the polarisation's sign, as they do in iron.", "r²SCAN puts the magnetic metals Cr, Fe and Co too low in energy beside many of their compounds, so one that has been made can seem unstable, most of all where that element is among its competing phases.", "In our tests r²SCAN made most magnetic metals' net moments too large, a few by over half. A weak moment can be several times too large, and even a large one may not be real."], "caution": "Some of these results are doubtful; see the notes after them.", "values": {"magnetic_order": "ferromagnetic", "kind_of_order_is_decided_in_this_method": true, "net_moment_μB_per_formula_unit": 8.3, "magnetisation_T": 0.48, "site_moments_μB": {"Sr": -0.04, "Fe": 2.24, "Al1": -0.04, "Al2": -0.05}, "spin_polarisation_at_fermi_level_percent": -45, "list_of_orders": [{"order": "parallel spins", "energy_meV_per_magnetic_atom": 0}, {"order": "spins opposed in none of the Fe–Fe pairs at 2.53 Å, 1/4 at 4.44 Å and half at 6.28 Å", "energy_meV_per_magnetic_atom": 10.5}, {"order": "spins opposed in none of the Fe–Fe pairs at 2.53 Å, half at 4.44 Å and half at 6.28 Å", "energy_meV_per_magnetic_atom": 15.8}, {"order": "spins opposed in none of the Fe–Fe pairs at 2.53 Å, half at 4.44 Å and all at 6.28 Å", "energy_meV_per_magnetic_atom": 16.2}, {"order": "spins opposed in all of the Fe–Fe pairs at 2.53 Å, all at 4.44 Å and none at 6.28 Å", "energy_meV_per_magnetic_atom": 238}]}, "structure": {"cell": {"a": 8.887, "c": 5.052}, "sites": [["Sr", "2a", 0, 0, 0], ["Fe", "8f", 0.25, 0.25, 0.25], ["Al", "8i", 0.343, 0, 0], ["Al", "8j", 0.2694, 0.5, 0]], "relaxed_in": "r²SCAN", "starting_structure": "a calculated one from the Alexandria database"}, "ground_state": {"method": "r²SCAN", "program": "dft", "energy_above_hull_meV_per_atom": 13}, "notes_on_the_results": {"notes": ["By their coarse meshes of k-points, the list's energies can be several meV off.", "The polarisation is averaged over about 0.1 eV, and is negative since it favours the minority spin.", "This is the lowest state found from 17 collinear starts. The list's distances and energies, per Fe, are from rougher runs with fewer k-points, on the structure relaxed from parallel spins. With the two compared states relaxed and with the full k-points, the best other state of short period (spins opposed in none of the pairs at 2.53 Å, half at 4.44 Å and all at 6.28 Å) lies 14.3 meV per Fe higher. An order that turns over less often, as with two layers up and two down, or unevenly, as with one spin in four, lies closer to parallel spins, at +9.3 meV per Fe with the full k-points, but isn't counted as the best other state. At least one more order whose period is longer than the shortest in its direction lies closer too, and isn't counted either. The list leaves out further states, from +21 up."]}}